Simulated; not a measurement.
{"formula": "K3Y2ScO6", "space_group": "C2/m", "property": "refractive index and optical absorption", "method": {"name": "r²SCAN by independent particles, moved to HSE06's gap, without excitons, local fields, phonons or spin–orbit coupling", "program": "dft", "known_error": "In our tests on 54 crystals with direct gaps over 1.2 eV, it missed the refractive index measured below the gap by 3% on average, while Abbe numbers were about a quarter too high, and absorption near the edge was often only half the measured."}, "notes": ["Coordinates of k are in the reciprocal axes of the conventional cell.", "The remaining notes are on the crystal's structure and ground state.", "The gap in r²SCAN is typically 20 to 30% too narrow, by our tests."], "structure": {"cell": {"a": 5.848, "b": 10.13, "c": 6.467, "beta": 107.52}, "sites": [["K", "2a", 0, 0, 0], ["K", "4g", 0, 0.3357, 0], ["Y", "4h", 0, 0.1668, 0.5], ["Sc", "2d", 0, 0.5, 0.5], ["O", "4i", 0.2421, 0, 0.6829], ["O", "8j", 0.2204, 0.3406, 0.6834]], "relaxed_in": "r²SCAN", "starting_structure": "a calculated one from the Alexandria database"}, "values": {"refractive_index_at_long_wavelengths": 1.81, "electronic_permittivity": 3.29, "refractive_index_at_589_nm": 1.84, "refractive_index_at_589_nm_by_polarisation": {"perpendicular to the ab plane": 1.79, "along a": 1.87, "along b": 1.87}, "birefringence_at_long_wavelengths": 0.07, "birefringence_at_589_nm": 0.075, "abbe_number": 42, "onset_of_direct_absorption_at_1_per_μm_eV": 5.81, "onset_above_band_gap_eV": 0.31, "onset_of_direct_absorption_at_10_per_μm_eV": 5.97, "direct_absorption_at_589_nm_per_μm": 0, "efficiency_of_an_ideal_solar_cell_0.5_μm_thick_by_direct_absorption_percent": 0.0}, "ground_state": {"method": "r²SCAN", "program": "dft", "energy_above_hull_meV_per_atom": 13, "magnetic_order": "none"}, "notes_on_the_results": {"notes": ["Every transition is moved up by 1.12 eV, which makes the least direct gap 5.64 eV, as in HSE06. The band gap in HSE06 is 5.50 eV, and without phonons nothing is absorbed between the two.", "The transition across r²SCAN's least direct gap, at the zone-boundary point k = (0.5, 0.5, −0.5), is forbidden or nearly so: its Kane energy 2|p|²/m is under 0.01 eV. The first transition at that point whose mean Kane energy is 1 eV or more lies 0.21 eV higher.", "The polarisations' onsets lie close together: their spread, from where one reaches 1 per μm to where all do, is 0.03 eV.", "Up to 13 eV, the mean ε₂, smoothed by 0.1 eV, has peaks of 3.7 at 7.0 eV, 3.1 at 8.0 eV, 4.2 at 9.7 eV and 4.5 at 11.3 eV.", "The onsets share the error of HSE06's gap. In our tests on crystals other than halides to which it gave 4 to 6 eV, HSE06 missed 14 measured band gaps by 0.4 eV on average, nearly always too narrow, and 28 edges of absorption by as much, either way."]}, "run_times": {"this_property": ["HSE06 single point with band energies (12 atoms, 30 k-points, bands at 6 k-points): 7 s on 16 vCPUs (AMD EPYC).", "r²SCAN single point with independent-particle optics (12 atoms, 100 k-points, 102 bands, k·p interpolation between the k-points): 40 s on 4 vCPUs (Intel Xeon).", "r²SCAN single point with independent-particle optics (12 atoms, 100 k-points, 1 k-point for the optics, 40 empty bands): 27 s on 4 vCPUs (Intel Xeon).", "Together these used 6.3 vCPU-minutes."]}}